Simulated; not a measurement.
{"formula": "RbInS2", "space_group": "C2/c", "property": "band gap", "method": {"name": "HSE06, without phonons or spin–orbit coupling, but for the values that name the coupling", "program": "our DFT code", "known_error": "In our tests on 150 semiconductors to which it gave 1 to 4 eV, HSE06 missed the measured gap by 0.3 eV on average, and was up to about 1 eV too narrow in ionic ones."}, "caution": "The crystal's structure or ground state is in some doubt; see the notes after the results.", "values": {"band_gap_eV": 3.28, "gap_type": "direct", "valence_top_at": "Γ", "conduction_bottom_at": "Γ", "least_direct_gap_eV": 3.28, "band_gap_with_spin_orbit_eV": 3.26}, "structure": {"cell": {"a": 11.079, "b": 11.079, "c": 15.595, "beta": 100.26}, "sites": [["Rb", "8f", 0.035, 0.1876, 0.3874], ["Rb", "8f", 0.2156, 0.4384, 0.1133], ["In", "8f", 0.1017, 0.1882, 0.6594], ["In", "8f", 0.1469, 0.4367, 0.8408], ["S", "4e", 0, 0.428, 0.25], ["S", "4e", 0, 0.9471, 0.25], ["S", "8f", 0.0467, 0.3129, 0.9391], ["S", "8f", 0.2031, 0.0627, 0.5623], ["S", "8f", 0.2404, 0.1878, 0.2495]], "relaxed_in": "r²SCAN+rVV10", "starting_structure": "a measured one from the Crystallography Open Database"}, "ground_state": {"method": "r²SCAN+rVV10", "program": "our DFT code", "energy_above_hull_meV_per_atom": 0, "band_gap_eV": 2.69, "magnetic_order": "none"}, "notes_on_the_results": {"notes": ["The gap with spin–orbit coupling is HSE06's, less the 0.02 eV that the coupling takes from the gap in r²SCAN on this structure.", "The remaining notes are on the crystal's structure and ground state.", "Only estimates put some other structures of this formula higher, so one may still be lower. They rest partly on a stored DFT result in ABINIT's r²SCAN, shifted by a fit to the scale of our DFT code's r²SCAN+rVV10, and partly on structures that a learned potential relaxed, and DFT didn't."]}, "run_times": {"this_property": ["Our DFT code, HSE06 single point with band energies (32 atoms, 9 k-points, bands at 6 k-points): 49 s on 32 vCPUs (AMD EPYC).", "Our DFT code, r²SCAN single point (32 atoms, 12 k-points): 11 s on 4 vCPUs (AMD EPYC).", "Our DFT code, r²SCAN single point (32 atoms, 48 k-points): 54 s on 16 vCPUs (Intel Xeon).", "Our DFT code, r²SCAN single point with band energies, 5 runs (32 atoms, 12 k-points): from 7 s (bands at 6 k-points) to 14 s (bands at 8 k-points) on 16 vCPUs, summing to 54 s.", "Our DFT code, r²SCAN+SOC single point with band energies (32 atoms, 12 k-points, with a search for the band edges over many further k-points): 50 s on 16 vCPUs (Intel Xeon).", "Together these used 69 vCPU-minutes.", "Of these, the runs added for a study of the band edges with spin–orbit coupling (methods run: r²SCAN, r²SCAN+SOC) used 43 vCPU-minutes.", "A calculation may also rest on runs that weren't added for it."]}}